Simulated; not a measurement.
{"formula": "BaAl4O7", "space_group": "Pnma", "property": "point defect", "of": {"defect": "K on Ba's site"}, "method": {"name": "r²SCAN supercell at one k-point, searched from several starting structures in PBEsol, corrected for its size, and set against HSE06's band edges", "program": "VASP 6.6.1, with our DFT code for the band edges and the permittivity, and pydefect 0.10.1 for the correction", "known_error": "Twenty-four acceptors' levels were 0.26 eV from measured ones on average, and mostly too deep, and localised holes were up to 0.8 eV too deep; formation energies were 0.5 eV off for Schottky and Frenkel pairs, nearly all in halides, and a like calculation of neutral oxygen vacancies was 0.8 eV off."}, "notes": ["Charges from +1 to −1 were calculated, in a supercell of 96 atoms whose images lie 9.8 Å apart. There, at one mean-value k-point, away from Γ, VASP relaxed ten defect structures with PBEsol, and then, with r²SCAN, the best at each charge that the defect held. A relaxation stops, often at its first step in the second functional, once it is predicted to gain under 4 meV more in the first or 8 meV in the second, and that gain is counted. One that runs out of steps may have up to 50 meV left. The size correction (after Kumagai and Oba) uses a static permittivity of 8.6 to 16.8 by axis.", "The remaining notes are on the crystal's structure and ground state.", "The gap in r²SCAN is typically 20 to 30% too narrow, by our tests."], "caution": "Some of these results are doubtful; see the notes after them.", "values": {"host_band_gap_eV": 6.03, "stable_charges": [0, -1], "further_charges_may_be_stable": true, "transition_levels": [{"charges": "0/-1", "above_valence_band_eV": 1.59, "below_conduction_band_eV": 4.44, "kind": "hole localised at the defect"}], "formation_energy_with_fermi_level_at_valence_band_top_eV": {"0": 1.54, "-1": 3.13}, "formation_energy_with_fermi_level_in_mid_gap_eV": 0.11, "growth_for_these_energies": {"favours_the_defect": "most", "chemical_potentials_from_elements_at_0_K_eV": {"K": -2.39, "Ba": -5.6}, "in_equilibrium_with": ["the phases into which the crystal would decompose, in its place", "O₂ gas at 1000 K and 1 bar", "solid Ba₂Al₆O₁₁ (structure by analogy)", "solid Ba₇Al₆₄O₁₀₃ from the Materials Project", "solid KAlO₂ from the Materials Project"]}, "unpaired_electrons": {"0": 1, "-1": 0}, "capture_of_a_carrier": {"charge_before": 0, "captures": "electron", "zero_phonon_line_eV": 4.44, "relaxation_energy_eV": 1.43, "mean_phonon_energy_meV": 71, "huang_rhys_factor": 20.3, "classical_barrier_to_nonradiative_capture_eV": 1.58, "emission_peak_if_radiative_eV": 3.01, "emission_width_at_300_K_eV": 0.8}}, "structure": {"cell": {"a": 10.264, "b": 12.891, "c": 4.898}, "sites": [["Ba", "4c", 0.1664, 0.25, 0.2266], ["Al", "8d", 0.0922, 0.6319, 0.2937], ["Al", "8d", 0.1569, 0.0016, 0.7997], ["O", "4c", 0.3384, 0.25, 0.7082], ["O", "8d", 0.0693, 0.1162, 0.8024], ["O", "8d", 0.1097, 0.6134, 0.6454], ["O", "8d", 0.1899, 0.5312, 0.1453]], "relaxed_in": "r²SCAN", "starting_structure": "a calculated one from the Materials Project"}, "ground_state": {"method": "r²SCAN", "program": "our DFT code", "energy_above_hull_meV_per_atom": 40, "magnetic_order": "none"}, "notes_on_the_results": {"notes": ["Aligned by the mean electrostatic potential, HSE06's valence-band top lies 0.82 eV below r²SCAN's, and its conduction-band bottom 0.17 eV above r²SCAN's, whose gap is 5.05 eV with the supercell's settings. Unless it is said below, a deep level stays put while those edges move, so its depth changes by that edge's shift.", "At the level (0/−1) the hole is localised on a single O (one with 2 Al, 1 Ba and 1 K neighbours). Its energy is taken from the orbital that it empties, in the distorted cell with that orbital filled, since r²SCAN would spread it out, and moves with the valence-band top from r²SCAN to HSE06. It isn't known whether the defect can turn positive, since no starting structure put a second hole into the first one's distortion.", "At a charge of −1, it has 10 O at 2.98 to 3.51 Å, where Ba had 10 O at 2.88 to 3.45 Å. At a charge of 0 the defect has the localised hole. 84% of its orbital is on one O. The O's 2 bonds to Al, of 1.73 Å, lengthen by 0.09 Å, its bond to Ba, of 2.91 Å, lengthens by 0.42 Å, and its bond to K, of 3.26 Å, lengthens by 0.25 Å. The O moves 0.20 Å relative to those neighbours.", "These energies put the crystal 40 meV per atom above its competing phases of other formulas, so it is taken as level with them, which narrows the chemical potentials' range or fixes them.", "At a charge of 0 the defect can capture an electron from the conduction-band bottom, which frees 4.44 eV. The atoms then move, by 4.5 amu^½ Å in mass-weighted distance, and give 1.43 eV to phonons, so the emission peaks at 3.01 eV. Of that relaxation, 0.47 eV is the correction for the cell's size, mostly for the ions' polarisation beyond it. The motion and its forces are only those within the cell. By the forces that set off that motion, the phonons' mean energy is 71 meV, and so the Huang–Rhys factor is 20. That makes the band 0.75 eV wide at half its height in the cold, and 0.80 eV at 300 K. The two states' parabolas cross 1.6 eV up, which is the classical barrier to capture without light. Any error in HSE06's gap passes into these energies. Stiff modes rule the phonons' mean energy, so the Huang–Rhys factor is a lower bound. In our tests in GaN, this method's emission peaks were 0.15 to 0.9 eV too low.", "At a charge of +1 at least one starting structure didn't settle, or rearranged the whole cell, and is left out.", "These further numbers aren't settled. A state at a charge of +1 isn't counted, since this method can't put a further, loosely held hole on the same footing as the trapped first one. If it is counted, then by r²SCAN's own states, at +1, 0 and −1, without the trapped one, (+1/0) lies 0.03 eV above the valence-band top. A carrier in a wide orbital is counted from its band edge there, and moves with it from r²SCAN to HSE06. The energy of so spread a hole depends on the cell. At its one k-point, the perfect crystal's highest filled level lies 0.00 eV below the valence-band top.", "By this method a hole also traps itself in the perfect crystal, by 1.15 eV, so no more than the rest of its depth binds it to the defect.", "O₂ is taken as no richer than at 1000 K and 1 bar, and all else is at 0 K. With the Fermi level less than 2.90 eV below the conduction-band bottom its energy is below zero, so it would form until it had pushed the Fermi level back.", "Only the nearest neighbours are listed, so longer bonds may be left out. HSE06 often makes so wide a gap too narrow, by a few tenths of an eV or, in the widest, by over 2 eV, so levels may lie further from one edge or both than is given, and one just inside the true gap may be missed. The edges' error also passes into the formation energies of charged states, and of those with a shallow or localised carrier.", "The remaining notes are on the crystal's structure and ground state.", "The crystal's relaxation began in space group Pmc2_1 with 48 atoms in the primitive cell, and ended within 0.03 Å of the higher symmetry of space group Pnma.", "Another structure of this formula, one built by analogy with a form of SrAl₄O₇, in space group C2/c, lies 24 meV per atom below the crystal."]}, "run_times": {"this_property": ["Our DFT code, r²SCAN single point (48 atoms, 16 k-points): 42 s on 4 vCPUs (Intel Xeon).", "Our DFT code, r²SCAN single point (48 atoms, 72 k-points): 41 s on 16 vCPUs (Intel Xeon).", "Our DFT code, HSE06 single point with band energies (48 atoms, 8 k-points, bands at 1 k-point): 91 s on 32 vCPUs (AMD EPYC).", "Our DFT code, r²SCAN single point with band energies (48 atoms, 32 k-points, bands at 4 k-points): 15 s on 16 vCPUs (AMD EPYC).", "Our DFT code, r²SCAN DFPT Γ-point phonons, permittivity and Born charges with their ground state (48 atoms, 16 k-points, further k-points of its own for the field's response): 4.8 min on 16 vCPUs (Intel Xeon).", "pydefect, finite-size charge corrections, 18 runs: 2 to 4 s each on 4 vCPUs (Intel Xeon), summing to 44 s.", "Its runs, timed or not, include those on the perfect crystal, and any on an element, but not those behind its hull of competing phases."]}}